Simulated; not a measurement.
{"formula": "Y2IrO6", "space_group": "P2_1/c", "property": "surface energy and band edges", "of": {"face": "(0 1 0)", "termination": "O, with O at 0.64 Å and Y at 1.10 Å beneath it as cut"}, "method": {"name": "r²SCAN on a slab, with HSE06 for the band edges that are marked so", "program": "dft", "known_error": "Magnets with a gap are untested, and on ten faces of other crystals ionisation energies were on average 0.8 eV too low in r²SCAN and 0.4 eV off in HSE06, and up to 1.7 and 1.1 too low."}, "notes": ["The slab was started in the crystal's magnetic order, and no other was tried at the face.", "The band edges are the crystal's own, and leave out the face's states in the gap.", "The moments are sizes, for each element's outermost atoms, however deep those lie. Each is within a sphere whose radius is about 0.4 of its atom's shortest bond, so a change in that bond at the face changes the value by that alone.", "The cut isn't flat, but goes round some atoms.", "The cut breaks 19.9 Y–O (2.26 to 2.98 Å) bonds per nm², for the two new faces together.", "The slab's atoms weren't shaken in DFT, so any distortion that orders the orbitals at the face may have been missed. In our tests with a U on six faces whose ions have a choice of orbitals, shaking lowered two surface energies, by 12 and 23%.", "The slab is bare and stoichiometric. A learned potential (PET-OMat) chose its cut and starting positions, from which r²SCAN relaxed it, with its middle held. A reconstruction may have been missed.", "The values leave out spin–orbit coupling.", "The remaining notes are on the crystal's structure and ground state.", "The magnetic orders were compared without spin–orbit coupling, which is strong on Ir, and can change which is lowest.", "r²SCAN can choose the wrong magnetic order, or give one to a crystal that really has none."], "caution": "Some of these results are doubtful; see the notes after them.", "structure": {"cell": {"a": 5.304, "b": 5.824, "c": 8.869, "beta": 121.13}, "sites": [["Y", "4e", 0.2963, 0.0884, 0.7573], ["Ir", "2a", 0, 0, 0], ["O", "4e", 0.0809, 0.0678, 0.2321], ["O", "4e", 0.2326, 0.7229, 0.0841], ["O", "4e", 0.3506, 0.1664, 0.0524]], "relaxed_in": "r²SCAN", "starting_structure": "a calculated one from the Alexandria database", "slab": {"atoms": 54, "thickness_A": 17.5, "surface_cell": {"a": 5.3, "b": 7.63, "gamma": 95.4}}}, "values": {"surface_energy_J_per_m2": 1.05, "ionisation_energy_eV": 6.16, "electron_affinity_eV": 5.5, "ionisation_energy_hse06_eV": 7.16, "electron_affinity_hse06_eV": 5.32, "gap_at_face_eV": 0.39, "filled_surface_states_above_valence_top_eV": 0.27, "tensile_surface_stress_averaged_over_directions_N_per_m": -0.3, "outer_atoms_move_out_from_slab_middle_A": {"O": -0.1}, "moment_within_spheres_of_topmost_atoms_μB": {"Ir": 1.02}, "their_moment_within_spheres_in_the_crystal_μB": {"Ir": 1.13}}, "ground_state": {"method": "r²SCAN", "program": "dft", "energy_above_hull_meV_per_atom": 38, "magnetic_order": "antiferromagnetic"}, "notes_on_the_results": {"notes": ["The surface stress isn't converged with thickness: a thinner slab gives 0.0 N/m.", "The remaining notes are on the crystal's structure and ground state.", "Without a U, the gap in r²SCAN of a compound with moments on an open d shell can be several times too narrow."]}, "run_times": {"this_property": ["The learned potential PET-OMat, first guess at the structure, which DFT may not use (18 atoms): 7 s on 4 vCPUs (Intel Xeon).", "The learned potential PET-OMat, screening and relaxations of candidate slabs, 3 runs (at most 96 atoms): from 2.1 min (1 face) to 11 min (16 faces) on 16 vCPUs, summing to 15 min.", "r²SCAN relaxation in a fixed cell (54 atoms, 12 k-points, spin-polarised, cell with vacuum, 6 steps): 75 s on 16 vCPUs (AMD EPYC).", "r²SCAN single point (54 atoms, 15 k-points, spin-polarised, cell with vacuum): 1.7 min on 4 vCPUs (Intel Xeon 6975P-C).", "r²SCAN single point, 2 runs (18 atoms, spin-polarised): 11 s (135 k-points) and 20 s (144 k-points) on 16 vCPUs (AMD EPYC).", "r²SCAN relaxation in a fixed cell, 5 runs (spin-polarised, cell with vacuum): from 76 s (36 atoms, 15 k-points, 6 steps) to 2.9 min (54 atoms, 15 k-points, 5 steps) on 16 vCPUs, summing to 10 min.", "r²SCAN single point, 9 runs (spin-polarised): from 17 s (18 atoms, 144 k-points) to 1.8 min (90 atoms, 18 k-points, cell with vacuum) on 16 vCPUs (AMD EPYC), summing to 7.8 min.", "r²SCAN single point with band energies, 5 runs (spin-polarised): from 7 s (18 atoms, 36 k-points, bands at 1 k-point) to 3.2 min (90 atoms, 18 k-points, bands at 22 k-points, cell with vacuum) on 16 vCPUs (AMD EPYC), summing to 9.0 min.", "HSE06 single point with band energies (18 atoms, 36 k-points, bands at 5 k-points, spin-polarised): 39 s on 16 vCPUs (AMD EPYC).", "HSE06 single point, 3 runs (spin-polarised, cell with vacuum): from 3.3 min (36 atoms, 12 k-points) to 5.0 min (54 atoms, 8 k-points) on 16 vCPUs (AMD EPYC), summing to 12 min.", "Together these used 15 vCPU-hours.", "These runs were for 3 cuts of its faces together."]}}